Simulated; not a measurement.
{"formula": "Mg6Co16Si7", "space_group": "Fm-3m", "property": "relaxed structure and formation energy", "method": {"name": "r²SCAN", "program": "dft", "known_error": "On magnetic metals in our tests, it missed measured formation enthalpies by 0.08 eV per atom and volumes by 2% on average. Its competing phases and elements may have used any of our builds. Put on one zero, their energies agreed within 0.13 meV per atom in nine of ten, but about one magnetic run in fifty ended in another state."}, "notes": ["A learned potential took the relaxation's first steps, and DFT finished it. No distortion of lower symmetry was looked for, except any that an order of spins or orbitals brings, so the crystal may be unstable against one.", "The hull is built from a list of measured and predicted phases of these elements, in the same method. Most of those were relaxed by a learned potential and then loosely by DFT, which in a few left the potential's cell as it was.", "In our tests the cohesive energies of 22 transition metals missed by 0.4 eV per atom on average, and a compound carries its elements' errors in proportion.", "The states at the Fermi level are averaged over about 0.1 eV.", "A label such as Co1 counts that element's sites, in the structure's order.", "The formation energy is relative to hcp Mg, ferromagnetic fcc Co (lower in r²SCAN than its usual form) and diamond Si.", "Our list of phases has no other structure of this formula, so none was compared.", "r²SCAN puts the magnetic metals Cr, Fe and Co too low in energy beside many of their compounds, so one that has been made can seem unstable, most of all where that element is among its competing phases. In our tests, the formation energies of CoSb, Co₂P, Zr₂Co, HfCo₂, FeGe, FeSi and Cr₃Si lay about 0.1 to 0.2 eV per atom above measured ones, but those of Pt's alloys with Cr or Fe (CrPt₃, FePt, FePt₃ and Fe₃Pt) lay about as far below.", "r²SCAN can give a metal moments that are too large, or that the real one lacks, and can choose the wrong order."], "structure": {"cell": {"a": 11.232}, "sites": [["Mg", "24e", 0.2961, 0, 0], ["Co", "32f", 0.1182, 0.1182, 0.1182], ["Co", "32f", 0.3267, 0.3267, 0.3267], ["Si", "4a", 0, 0, 0], ["Si", "24d", 0, 0.25, 0.25]], "relaxed_in": "r²SCAN", "before_relaxation": {"source": "a guess, made by putting other elements into another crystal's structure, and relaxing or resizing it with learned potentials", "space_group": "Fm-3m", "cell": {"a": 11.164}, "sites": [["Mg", "24e", 0.2944, 0, 0], ["Co", "32f", 0.1189, 0.1189, 0.1189], ["Co", "32f", 0.3256, 0.3256, 0.3256], ["Si", "4a", 0, 0, 0], ["Si", "24d", 0, 0.25, 0.25]]}}, "values": {"formation_energy_eV_per_atom": -0.249, "energy_above_hull_meV_per_atom": 6, "cohesive_energy_eV_per_atom": 4.34, "band_gap_eV": 0.0, "states_at_fermi_level_per_eV_per_atom": 0.62, "unenhanced_sommerfeld_coefficient_mJ_per_K2_per_mol_of_atoms": 1.45, "density_g_per_cm3": 6.02, "volume_Å3_per_atom": 12.22, "magnetic_order": "antiferromagnetic", "kind_of_order_is_decided_in_this_method": true, "net_moment_μB_per_formula_unit": 0.0, "dimensions_of_bonding": 3, "is_polar": false, "nearest_neighbours_Å": {"Co–Si": 2.3, "Mg–Co": 2.74}, "neighbours": {"Mg": "8 Co (4 at 2.74 and 4 at 2.77 Å), 4 Si at 2.86 Å and 4 Mg at 3.24 Å [1 more Si at 3.33 Å]", "Co1": "4 Si (1 at 2.30 and 3 at 2.48 Å), 6 Co (3 at 2.50 and 3 at 2.65 Å) and 3 Mg at 2.74 Å", "Co2": "3 Si at 2.30 Å, 6 Co (3 at 2.44 and 3 at 2.50 Å) and 3 Mg at 2.77 Å", "Si1": "8 Co at 2.30 Å [cube]", "Si2": "8 Co (4 at 2.30 and 4 at 2.48 Å) and 4 Mg at 2.86 Å [icosahedron]"}, "shortest_distances_of_other_pairs_Å": {"Si–Si": 3.97}, "lowest_mixture_of_other_formulas": [{"formula": "Mg2Co3Si", "space_group": "R-3m", "share_of_atoms": 0.621, "formation_energy_eV_per_atom": -0.199, "structure_is_by_analogy": true}, {"formula": "Co3Si", "space_group": "Fm-3m", "share_of_atoms": 0.207, "formation_energy_eV_per_atom": -0.24, "structure_is_by_analogy": true}, {"formula": "CoSi", "space_group": "P2_13", "share_of_atoms": 0.172, "formation_energy_eV_per_atom": -0.479, "structure_is_from": "the Materials Project"}], "energy_above_that_mixture_meV_per_atom": 6}, "notes_on_the_results": {"notes": ["The relaxed crystal is itself among the listed phases, one built by analogy with a form of Sc₆Co₁₆Si₇."]}, "run_times": {"relaxation_and_ground_state": ["The learned potential PET-OMat, first guess at the structure, which DFT may not use (29 atoms): 8 s on 4 vCPUs (AMD EPYC).", "r²SCAN single point, 2 runs (29 atoms): 22 s (5×5×5 k-mesh, light settings) and 32 s (3×3×3 k-mesh, spin-polarised) on 4 vCPUs (Intel Xeon).", "r²SCAN single point, 71 runs (spin-polarised): from 7 s to 2.9 min (both of those: 29 atoms, 5×5×5 k-mesh, light settings) on 16 vCPUs, summing to 69 min.", "r²SCAN relaxation, 3 runs (29 atoms, 5×5×5 k-mesh): from 17 s (5 steps) to 52 s (spin-polarised, 6 steps) on 16 vCPUs, summing to 93 s.", "r²SCAN single point, 2 runs (29 atoms, 5×5×5 k-mesh, spin-polarised, light settings): 2.2 to 2.8 min each on 16 vCPUs (Intel Xeon).", "r²SCAN single point with band energies (29 atoms, 7×7×7 k-mesh, bands at 47 k-points, spin-polarised): 40 s on 16 vCPUs (AMD EPYC).", "Together these used 20 vCPU-hours."]}}